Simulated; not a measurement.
{"formula": "LiCuCO3", "space_group": "P2_1/c", "property": "point defect", "of": {"defect": "interstitial Li"}, "method": {"name": "HSE06 supercell at one k-point, with the atoms held where r²SCAN left them after a search in PBEsol, and corrected for its size", "program": "VASP 6.6.1, with our DFT code for the band gap and the permittivities, and pydefect 0.10.1 for the correction"}, "notes": ["Charges from +1 to −1 were calculated, in a supercell of 144 atoms whose images lie 9.3 Å apart. There, at one mean-value k-point, away from Γ, VASP relaxed seven defect structures with PBEsol, and then, with r²SCAN, the best at each charge that the defect held. A relaxation stops, often at its first step in the second functional, once it is predicted to gain under 4 meV more in the first or 8 meV in the second, and that gain is counted. One that runs out of steps may have up to 50 meV left. The size correction (after Kumagai and Oba) uses a static permittivity of 6.3 to 9.9 by axis.", "Only its likeliest places were calculated, so a lower one may have been missed. Only the nearest neighbours are listed, so longer bonds may be left out.", "The remaining notes are on the crystal's structure and ground state.", "r²SCAN binds monovalent Cu in oxides too weakly against divalent Cu and the metal, by about 0.1 eV for each Cu atom in our test against measurement. So it makes Cu₂O unstable against CuO and Cu, though the real one is stable.", "r²SCAN puts Cu's and Ag's filled d levels too high, so such a compound's gap is typically 0.8 to 1.5 eV too narrow, and can close."], "caution": "Some of these results are doubtful; see the notes after them.", "structure": {"cell": {"a": 4.636, "b": 3.035, "c": 16.637, "beta": 95.21}, "sites": [["Li", "4e", 0.1754, 0.2492, 0.0609], ["Cu", "4e", 0.2976, 0.67, 0.7225], ["C", "4e", 0.2844, 0.17, 0.3831], ["O", "4e", 0.142, -0.0033, 0.3202], ["O", "4e", 0.1524, 0.2425, 0.445], ["O", "4e", 0.4417, 0.7386, 0.6177]], "relaxed_in": "r²SCAN", "starting_structure": "a calculated one from the Alexandria database"}, "values": {"host_band_gap_eV": 3.56, "stable_charges": [1], "further_charges_may_be_stable": true, "transition_levels": []}, "ground_state": {"method": "r²SCAN", "program": "our DFT code", "energy_above_hull_meV_per_atom": 35, "magnetic_order": "none"}, "notes_on_the_results": {"notes": ["VASP then ran HSE06 on two of the defect's structures and on the perfect cell, with the atoms held. Those are the states that were stable in r²SCAN or might become so, and the hybrid hasn't tested any other charge. The valence-band top is the perfect cell's highest level, moved by r²SCAN's step from its k-point to the true top, and the gap of 3.6 eV is HSE06's by our DFT code.", "The study in r²SCAN has these doubts. A charge more negative than 0 would be unusual for this defect, and isn't counted. Whether a charge more negative than +1 is stable isn't known, since that turns on an energy that this method can't give. The hybrid ran only on its structures, so a level beside a charge of −1 isn't settled here either.", "As the Fermi level rises through the gap, the defect's charge seems to go from +1 to −1. (+1/−1) isn't settled: at a charge of 0, the search for a trapped electron found only one that has at most a quarter of its orbital on any one atom, and whose depth this method can't give. Such a carrier can still be a small polaron that one atom shares with its neighbours. By r²SCAN or r²SCAN+rVV10, with the self-interaction taken out, most that we examined had over two thirds of their orbital on seven atoms. Whatever that state's energy, the charges +1 and −1 cross 2.50 eV above the valence-band top and 1.07 eV below the conduction-band bottom, so the donor level is at least that deep. The charge of −1 may not be stable at all, since the state at a charge of 0 may lie lower.", "Counting from the valence-band top, the study from r²SCAN's energies, in the same gap, has (+1/−1) unsettled at 2.53 eV. Not all of that study's levels are settled.", "At a charge of +1, it has 5 O at 1.93 to 2.25 Å and 1 C at 2.31 Å. At a charge of −1, it has 5 O at 1.92 to 2.15 Å and 2 C at 2.30 to 2.34 Å, and one O atom has moved 0.9 Å off its site.", "At a charge of −1 the defect has more electrons than its kind usually holds. The extra electrons may be trapped on the host's atoms beside it, and no run shows whether they would be lower if trapped far away.", "HSE06 often makes so wide a gap too narrow, by a few tenths of an eV or, in the widest, by over 2 eV, so levels may lie further from one edge or both than is given, and one just inside the true gap may be missed.", "The remaining notes are on the crystal's structure and ground state.", "Learned potentials relaxed some other structures of this formula and put them higher, and DFT didn't calculate them, so one may still be lower."], "on_the_method": {"known_error": "This sort of defect wasn't checked systematically, but donors' levels deeper than 0.1 eV were 0.3 eV from measured ones on average, and anion vacancies' 0.5 eV."}}, "run_times": {"this_property": ["Our DFT code, r²SCAN single point (24 atoms, 40 k-points): 17 s on 4 vCPUs (Intel Xeon).", "Our DFT code, HSE06 single point with band energies (24 atoms, 50 k-points, bands at 1 k-point): 60 s on 16 vCPUs (AMD EPYC).", "Our DFT code, r²SCAN single point with band energies (24 atoms, 100 k-points, bands at 4 k-points): 6 s on 16 vCPUs (AMD EPYC).", "Our DFT code, r²SCAN DFPT Γ-point phonons, permittivity and Born charges with their ground state (24 atoms, 70 k-points, further k-points of its own for the field's response): 49 s on 16 vCPUs (AMD EPYC).", "pydefect, finite-size charge corrections, 17 runs: 2 to 12 s each on 4 vCPUs, summing to 70 s.", "Its runs, timed or not, include those on the perfect crystal, and the semilocal search for the defect's structures."]}}